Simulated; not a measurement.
{"formula": "Ti5WC5", "space_group": "C2/m", "property": "orbital make-up of the electronic states", "method": {"name": "r²SCAN, with Löwdin's projections of the states", "program": "our DFT code", "known_error": "In our tests on 61 crystals, our DFT code and VASP agreed within 0.05 eV on a centre and 1 point on a share nine times in ten, but another choice of orbitals often changes a share by 10 to 60% of itself, and typically moves a centre by 0.1 eV, or by 0.3 for an early metal's d and 0.7 for a metal's p."}, "notes": ["Our DFT code projects the states on free atoms' orbitals, made orthogonal by Löwdin's method, and our own script averages over energy, so counts and shares are approximate.", "A shell's centre is the mean energy of the middle 80% of its filled states, over all its element's atoms, and its marks are the means around their 10% and 90% points. Its count includes its share of the bonds, so a formally empty shell has one too.", "Energies are from the Fermi level, and states are counted down to −17 eV. A shell may have gaps between its marks, so its centre is a mean and needn't be a level. Weight in a distant band can pull a mark far out, and the centre too.", "Densities of states are of both spins, and are converged to about 5%, except beside narrow peaks and in dips. Those at the Fermi level are averaged over about 0.1 eV, so beside a steep edge they take in its tail.", "The rest of the states lies in shells that aren't named, such as most elements' outer s, or in no orbital, as between the atoms. Most metals' empty p shells aren't projected on, so their neighbours' counts and shares take in part of that weight.", "These states are calculated without spin–orbit coupling, which would split W 5d."], "values": {"filled_shells": {"Ti 3d": {"electrons_per_atom": 2.8, "centre_eV": -3.07, "lower_mark_eV": null, "upper_mark_eV": -0.5}, "W 5d": {"electrons_per_atom": 4.6, "centre_eV": null, "lower_mark_eV": null, "upper_mark_eV": -1.8}, "C 2p": {"electrons_per_atom": 3.4, "centre_eV": -3.99, "lower_mark_eV": -5.9, "upper_mark_eV": -2.1}}, "states_at_the_fermi_level_per_eV_per_atom": 0.4, "mean_states_per_eV_per_atom_in_ranges_from_the_fermi_level": {"−1.5 to 0 eV": 0.32, "−0.3 to 0 eV": 0.37, "0 to 0.3 eV": 0.35, "0 to 1.5 eV": 0.47}, "shares_at_the_fermi_level_percent": {"Ti 3d": 76, "C 2p": 14, "W 5d": 7, "the rest": 3}, "states_at_the_fermi_level_per_eV_per_atom_of_its_element": {"Ti 3d": 0.68, "W 5d": 0.31, "C 2p": 0.12}}, "structure": {"cell": {"a": 9.675, "b": 4.313, "c": 6.113, "beta": 108.5}, "sites": [["Ti", "2a", 0, 0, 0], ["Ti", "4i", 0.3202, 0, 0.1687], ["Ti", "4i", 0.3293, 0, 0.6536], ["W", "2c", 0, 0, 0.5], ["C", "2d", 0, 0.5, 0.5], ["C", "4i", 0.1661, 0, 0.8353], ["C", "4i", 0.1672, 0, 0.3326]], "relaxed_in": "r²SCAN", "starting_structure": "a calculated one from the Alexandria database"}, "ground_state": {"method": "r²SCAN", "program": "our DFT code", "energy_above_hull_meV_per_atom": 73, "magnetic_order": "none"}, "notes_on_the_results": {"notes": ["Part of W 5d lies far down, among the s bands, which pull its lower mark down to −10.3 eV, and can pull its centre too, which comes out at −4.93 eV, so neither is given as a value.", "Part of Ti 3d lies far down, among the s bands, which pull its lower mark down to −8.0 eV, so that isn't given as a value.", "Within 1.5 eV of the Fermi level the density of states, per eV and atom and averaged over about 0.1 eV, is highest (0.61) at the upper end of that range. Within 1.5 eV of the Fermi level it is lowest (0.23) at −0.90 eV."]}, "run_times": {"this_property": ["Our DFT code, r²SCAN single point with density of states (11 atoms, 486 k-points, 3,468-point k-mesh for the density of states): 55 s on 16 vCPUs (AMD EPYC)."]}}